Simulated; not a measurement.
{"formula": "TaNbV2O6", "space_group": "R3", "property": "relaxed structure and formation energy", "method": {"name": "r²SCAN+U (U = 1 eV on V)", "program": "dft", "known_error": "On oxides and halides with a U in our tests, it missed measured formation enthalpies by 0.03 eV per atom and volumes by 1% on average. Its competing phases and elements may have used one too. Put on one zero, their energies agreed within 0.13 meV per atom in nine of ten, but about one magnetic run in fifty ended in another state."}, "notes": ["A learned potential took the relaxation's first steps, and DFT finished it. No distortion of lower symmetry was looked for, except any that an order of spins or orbitals brings, so the crystal may be unstable against one.", "The values with spin–orbit coupling rest on a further run, with no atom moved and the spins started along c. All the others leave it out.", "The hull is built from a list of measured and predicted phases of these elements, in the same method. Most of those were relaxed by a learned potential and then loosely by DFT, which in a few left the potential's cell as it was.", "The energies of the metals with a U, and of O₂, F₂ and Cl₂, each have a shift that is fitted to measured formation enthalpies.", "A label such as V1 counts that element's sites, in the structure's order.", "The formation energy is relative to bcc Ta, bcc Nb, V's fitted energy and O₂'s fitted energy.", "Our list of phases has no other structure of this formula, so none was compared.", "Its gap is called direct or indirect in the zone of the magnetic cell, which is twice as large as the crystal's primitive cell and folds its bands.", "r²SCAN+U can choose the wrong magnetic order, or give one to a crystal that really has none."], "caution": "Some of these results are doubtful; see the notes after them.", "values": {"formation_energy_eV_per_atom": -2.588, "energy_above_hull_meV_per_atom": 92, "band_gap_eV": 0.36, "gap_is_direct": false, "least_direct_gap_eV": 0.52, "density_g_per_cm3": 6.93, "volume_Å3_per_atom": 11.3, "magnetic_order": "antiferromagnetic", "kind_of_order_is_decided_in_this_method": true, "net_moment_μB_per_formula_unit": 0.0, "formation_energy_with_spin_orbit_eV_per_atom": -2.587, "band_gap_with_spin_orbit_eV": 0.34, "dimensions_of_bonding": 3, "is_polar": true, "nearest_neighbours_Å": {"Ta–O": 1.96, "Nb–O": 2.09, "V–O": 2.1}, "neighbours": {"Ta": "6 O (3 at 1.96 and 3 at 2.07 Å) [TaO₆ octahedron, angles 82 to 96°]", "Nb": "6 O (3 at 2.09 and 3 at 2.19 Å) [NbO₆ octahedron, angles 83 to 94°]", "V1": "6 O (3 at 2.10 and 3 at 2.14 Å) [VO₆ octahedron, angles 84 to 99°]", "V2": "6 O (3 at 2.12 and 3 at 2.13 Å) [VO₆ octahedron, angles 79 to 96°]", "O1": "1 Ta at 1.96 Å, 2 V at 2.12 and 2.14 Å and 1 Nb at 2.19 Å", "O2": "1 Ta at 2.07 Å, 1 Nb at 2.09 Å and 2 V at 2.10 and 2.13 Å"}, "shortest_distances_of_other_pairs_Å": {"Nb–V": 2.75, "Ta–V": 2.79, "V–V": 3.84, "Ta–Nb": 3.84}, "lowest_mixture_of_other_formulas": [{"formula": "TaV3O6", "space_group": "R3", "share_of_atoms": 0.429, "formation_energy_eV_per_atom": -2.653, "structure_is_from": "our own calculations"}, {"formula": "Ta2VO6", "space_group": "P4_2/mnm", "share_of_atoms": 0.257, "formation_energy_eV_per_atom": -3.032, "structure_is_from": "the Materials Project"}, {"formula": "NbO", "space_group": "Pm-3m", "share_of_atoms": 0.171, "formation_energy_eV_per_atom": -2.292, "structure_is_from": "the Materials Project"}, {"formula": "NbV3O6", "space_group": "R3", "share_of_atoms": 0.143, "formation_energy_eV_per_atom": -2.595, "structure_is_from": "our own calculations"}], "energy_above_that_mixture_meV_per_atom": 92}, "structure": {"cell": {"a": 5.176, "c": 14.615}, "sites": [["Ta", "3a", 0, 0, 0], ["Nb", "3a", 0, 0, 0.4988], ["V", "3a", 0, 0, 0.3107], ["V", "3a", 0, 0, 0.8094], ["O", "9b", 0.0199, 0.3349, 0.069], ["O", "9b", 0.0344, 0.6759, 0.5749]], "relaxed_in": "r²SCAN+U (U = 1 eV on V)", "before_relaxation": {"source": "a calculated one from the Alexandria database", "space_group": "R3", "cell": {"a": 5.263, "c": 14.715}, "sites": [["Ta", "3a", 0, 0, 0], ["Nb", "3a", 0, 0, 0.4994], ["V", "3a", 0, 0, 0.3089], ["V", "3a", 0, 0, 0.8081], ["O", "9b", 0.028, 0.3364, 0.0701], ["O", "9b", 0.0398, 0.6856, 0.5747]]}}, "notes_on_the_results": {"notes": ["Through its 6 O, Ta shares a face with 1 V, edges with 3 V, and corners with 6 Nb and 3 V. Through its 6 O, Nb shares a face with 1 V, edges with 3 V, and corners with 6 Ta and 3 V. Through its 6 O, V1 shares a face with 1 Nb, edges with 3 Ta, and corners with 3 Nb and 6 V (V–O–V 129 to 132°). Through its 6 O, V2 shares a face with 1 Ta, edges with 3 Nb, and corners with 3 Ta and 6 V (V–O–V 129 to 132°).", "In its magnetic order, a distortion strains the crystal by up to 1.5% and shifts atoms by up to 0.05 Å, which is averaged out in the structure that is given. Before that averaging, Nb has 6 O at 2.06 to 2.21 Å; V2 has 6 O at 2.11 to 2.15 Å.", "Occupations of the d shells' natural orbitals, out of 1 for each spin, with U = 1 eV on V: V1, majority 0.95 × 2, 0.84, 0.17 × 2 and minority 0.15, 0.14, 0.11, 0.05 × 2; V2, majority 0.96, 0.94, 0.85, 0.17, 0.16 and minority 0.14 × 2, 0.10, 0.07, 0.05.", "The electrons with a U may settle in several states, and this is the lowest that a search found in this cell.", "The crystal has moments on Nb, which has no U, and in our tests on such compounds the gap in r²SCAN+U was typically a third of HSE06's."]}, "run_times": {"relaxation_and_ground_state": ["The learned potential PET-OMat, first guess at the structure, which DFT may not use (10 atoms): 11 s on 4 vCPUs (AMD EPYC).", "r²SCAN+U single point, 2 runs (10 atoms, spin-polarised): 20 s (98 k-points) and 43 s (320 k-points, light settings) on 4 vCPUs (AMD EPYC).", "r²SCAN+U search for the lowest filling of the orbitals, 3 runs (spin-polarised, light settings): from 21 s (10 atoms, 3×3×3 k-mesh) to 63 s (10 atoms, 25 k-points) on 4 vCPUs (AMD EPYC), summing to 1.8 min.", "r²SCAN+U single point, 8 runs: from 15 s (10 atoms, 320 k-points, light settings) to 39 s (10 atoms, 100 k-points, spin-polarised) on 4 vCPUs (AMD EPYC), summing to 3.3 min.", "r²SCAN+U single point, 15 runs (spin-polarised): from 10 s (10 atoms, 392 k-points, light settings) to 2.5 min (40 atoms, 128 k-points, light settings) on 16 vCPUs, summing to 9.4 min.", "r²SCAN+U relaxation, 5 runs (spin-polarised): from 18 s (10 atoms, 196 k-points, 7 steps) to 1.7 min (20 atoms, 196 k-points, 7 steps) on 16 vCPUs (AMD EPYC), summing to 4.4 min.", "r²SCAN+U single point with band energies, 4 runs (20 atoms, spin-polarised): from 22 s (75 k-points, bands at 14 k-points) to 1.9 min (256 k-points, bands at 304 k-points) on 16 vCPUs (AMD EPYC), summing to 4.1 min.", "r²SCAN+U+SOC single point with band energies (20 atoms, 75 k-points, bands at 14 k-points): 3.0 min on 16 vCPUs (AMD EPYC).", "Together these used 6.0 vCPU-hours."]}}